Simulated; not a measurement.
{"material": "amorphous SiO₂/largely crystalline HfO₂ with an oxide layer of 75% La and 25% Rb", "family": "dipole layers between amorphous silica and largely crystalline hafnia", "design": {"dopant": "Rb", "codopant": "La", "share": 75}, "added_cations_1e14_per_cm2": {"La": 5.44, "Rb": 1.81}, "method": "Learned potentials made this structure. NEP89 quenched the two films, and PET-MAD relaxed them, and then, with every mass set to 25 u, melted the middle of the stack at 5000 K, held it at 3200 K for 4.5 ps, cooled it to 1400 K in 9 ps and then to 100 K, and relaxed it. r²SCAN at 500 eV (PAW, Γ point, dipole correction) then relaxed it for up to 12 steps, towards 0.12 eV/Å. Atoms tagged 0 stayed where the potentials put them, and those tagged 2 moved as one body. The undoped stacks' and crystalline oxides' values were calculated beforehand in the DFT code, with the same PAW files. A threshold shift is the vacuum step of a blank, which is the same stack with a layer of HfO₂, less this stack's.", "check_against_measurements": "This method missed its check: for six elements, differences between mean shifts were 0.32 V off, where 0.25 was allowed and predicting no change gives 0.44. That supports a large change's direction, and not its size. The other quantities are unchecked. No measured shift was compared for Rb.", "limits": "There is no silicon channel, gate metal or fixed charge, and the layer was put at the interface by hand. The potentials have no explicit long-range electrostatics. PET-MAD's energies favour large dipoles more than r²SCAN's do, so it probably exaggerates differences between layers. The slab's free faces can set its gap. The melt's height is fixed by an assumed volume for each oxide, which the added thickness mostly repeats.", "note": "This is one small glass. Its step scatters from glass to glass by 0.6 to 1.2 V, depending on the layer, so only the mean of many is a prediction. A state's shares are as the DFT code divides it among the atoms, and another division would give other shares.", "zero_of_the_shifts": "The blank only adds HfO₂ to HfO₂, which should shift nothing, yet its vacuum step lies 0.26 ± 0.05 V from that of the stack with no layer, for an unknown cause. So the zero of these shifts is unsure by about that much, and those from the blank were mostly more negative than the measured ones.", "threshold_shift_of_all_cells_V": {"mean": -1.153, "standard_error": 0.085, "cells": 126, "mean_from_the_stack_with_no_layer": -0.885}, "r2SCAN": {"vacuum_step_hafnia_less_silica_eV": -1.228, "slab_gap_eV": 3.892, "highest_filled_state_shares": {"O": 0.93, "Si": 0.04, "Hf": 0.0, "La": 0.01, "Rb": 0.02}, "lowest_empty_state_shares": {"O": 0.39, "Si": 0.0, "Hf": 0.5, "La": 0.11, "Rb": 0.0}, "threshold_shift_V": -0.771, "largest_force_left_eV_per_angstrom": 0.11, "dopants": {"La": {"effective_coordination_number": 5.37, "oxygen_bond_angstrom": 2.433, "share_of_its_oxygens_on_Si": 0.16, "share_of_its_oxygens_on_Hf": 0.8}, "Rb": {"effective_coordination_number": 6.02, "oxygen_bond_angstrom": 2.907, "share_of_its_oxygens_on_Si": 0.67, "share_of_its_oxygens_on_Hf": 0.33}}, "Si_O_Si_bridges": 46, "oxygens_on_one_Si": 4, "O_O_bonds": 0}, "HSE06_on_that_structure": {"vacuum_step_hafnia_less_silica_eV": -1.393, "slab_gap_eV": 4.961}, "structure_from_the_learned_potentials": {"cell_angstrom": [10.5, 10.5, 29.0], "elements": "O O O O Si O O Si O O O Si O O Si O O Si O O O O O O O O O O Si O Si O Si O O Si O Si O O O O Si O Si O O Si O O Si Si Si O O Si O O O O O Si Si O Si Si O Si Si Si O O O O O O O O O O O Hf Hf O Hf Hf O O O O O O O O O O O O O Hf O Hf O Hf O O O Hf O O O O Hf O O O O O Hf O Hf O Hf Hf Hf Hf Hf Hf Hf Hf O O O Hf Hf O O Hf O O O Hf O Hf O La O O La La O La Rb O O La O O O O Rb La", "tags": "101111010100111100110011010010011000100010010101010101110000000101001001112111112221212111222121222222121211122211112212112111112122122222221112111111111111111111", "positions_angstrom": [[1.207, 1.878, 9.725], [8.316, 8.392, 5.196], [3.763, 4.66, 11.79], [1.341, 0.108, 11.664], [2.158, 1.351, 10.944], [8.701, 4.674, 12.287], [6.318, 6.711, 5.017], [3.844, 3.277, 12.622], [1.421, 1.264, 5.271], [5.996, 1.148, 10.065], [6.534, 1.057, 5.696], [5.37, 5.598, 5.709], [4.799, 9.246, 9.952], [4.49, 5.22, 9.373], [8.95, 7.606, 10.599], [10.263, 2.626, 12.178], [9.181, 1.003, 5.337], [1.27, 0.757, 8.568], [6.434, 0.256, 12.596], [7.754, 2.339, 11.491], [0.269, 9.429, 5.472], [5.67, 9.144, 5.504], [8.104, 7.204, 11.929], [3.248, 7.445, 8.806], [2.613, 5.385, 7.312], [6.322, 5.29, 11.546], [7.86, 4.992, 7.873], [8.038, 2.604, 7.054], [4.841, 5.497, 10.95], [3.978, 0.631, 5.472], [2.709, 4.539, 5.928], [9.282, 6.333, 9.674], [3.753, 8.069, 10.207], [3.137, 3.019, 6.225], [5.168, 0.045, 7.769], [8.206, 8.943, 8.096], [1.133, 9.772, 9.231], [0.126, 0.5, 5.854], [1.202, 4.577, 5.335], [2.591, 0.856, 7.641], [2.57, 2.354, 12.107], [9.595, 8.329, 7.517], [6.825, 8.054, 5.778], [4.548, 7.073, 11.185], [2.78, 1.459, 6.14], [3.47, 0.844, 10.106], [8.992, 4.563, 5.534], [7.541, 5.766, 12.571], [10.44, 6.802, 5.543], [5.224, 2.56, 12.257], [10.389, 5.257, 6.016], [1.107, 9.259, 10.762], [3.793, 6.082, 8.152], [10.295, 8.407, 11.141], [9.313, 3.764, 9.83], [6.359, 1.51, 11.658], [3.939, 5.173, 5.04], [8.042, 10.459, 7.53], [7.034, 8.044, 7.407], [0.086, 0.824, 7.467], [4.993, 6.322, 7.109], [9.786, 8.22, 5.902], [7.77, 4.099, 6.524], [8.18, 8.749, 9.699], [9.235, 4.966, 8.743], [4.852, 0.261, 9.382], [6.305, 4.276, 5.865], [5.329, 0.082, 6.146], [9.048, 3.324, 11.419], [7.97, 1.132, 6.419], [10.423, 5.112, 7.651], [2.436, 8.407, 11.076], [5.661, 2.772, 15.933], [3.305, 9.684, 15.968], [5.777, 7.105, 23.929], [4.581, 7.257, 20.405], [6.915, 7.151, 19.126], [4.306, 3.859, 20.335], [4.458, 10.413, 20.397], [4.635, 8.796, 18.377], [8.54, 1.854, 22.166], [1.82, 8.85, 23.555], [4.406, 0.102, 22.456], [3.175, 1.359, 17.764], [9.654, 3.604, 22.456], [5.535, 5.433, 19.431], [5.818, 5.348, 21.973], [0.566, 5.224, 18.835], [9.997, 4.529, 15.243], [7.172, 10.439, 19.727], [8.219, 7.1, 23.981], [2.968, 0.101, 23.98], [3.291, 5.352, 22.168], [6.021, 5.224, 17.489], [0.527, 7.103, 23.927], [1.967, 3.127, 19.867], [5.777, 3.601, 23.931], [0.57, 8.85, 21.97], [2.968, 3.601, 23.983], [1.819, 5.351, 23.555], [8.219, 0.101, 23.979], [7.072, 8.85, 23.556], [1.92, 7.268, 20.207], [1.82, 1.849, 23.555], [3.561, 5.613, 18.496], [0.568, 5.352, 21.969], [2.004, 8.915, 18.163], [3.046, 8.91, 19.88], [7.322, 9.796, 16.631], [3.291, 1.853, 22.167], [8.542, 8.851, 22.166], [8.539, 5.352, 22.165], [8.991, 5.202, 19.455], [0.205, 1.479, 17.848], [1.157, 0.822, 15.163], [7.969, 1.989, 17.966], [8.218, 3.603, 23.983], [5.818, 1.843, 21.973], [3.329, 7.928, 16.826], [0.567, 1.842, 21.971], [1.625, 0.208, 16.903], [9.728, 0.247, 20.341], [7.07, 1.85, 23.557], [6.084, 8.83, 19.874], [8.904, 0.578, 16.842], [2.257, 5.262, 19.954], [0.41, 1.803, 19.795], [7.215, 1.987, 19.779], [4.405, 3.602, 22.459], [3.57, 1.825, 19.675], [2.968, 7.101, 23.981], [5.819, 8.849, 21.973], [1.834, 3.875, 16.443], [9.656, 0.102, 22.454], [7.071, 5.351, 23.557], [3.291, 8.851, 22.166], [0.528, 3.603, 23.925], [4.406, 7.103, 22.456], [5.778, 0.102, 23.929], [0.527, 0.102, 23.927], [5.464, 1.953, 18.927], [0.557, 5.286, 16.736], [8.876, 5.542, 17.48], [9.656, 7.102, 22.454], [7.195, 5.834, 14.155], [6.972, 7.208, 16.612], [1.988, 0.325, 19.973], [4.833, 7.068, 15.876], [5.336, 0.775, 16.792], [10.357, 8.736, 19.354], [9.578, 3.358, 20.27], [0.853, 2.841, 14.268], [4.442, 9.127, 13.32], [9.407, 6.928, 20.336], [7.171, 4.196, 19.759], [4.054, 4.517, 16.167], [10.247, 9.58, 17.102], [8.871, 1.759, 15.305], [3.388, 3.565, 14.12], [1.834, 6.731, 16.245], [9.066, 10.467, 13.033], [7.809, 3.784, 15.799]]}, "structure_after_r2SCAN": {"cell_angstrom": [10.5, 10.5, 29.0], "elements": "O O O O Si O O Si O O O Si O O Si O O Si O O O O O O O O O O Si O Si O Si O O Si O Si O O O O Si O Si O O Si O O Si Si Si O O Si O O O O O Si Si O Si Si O Si Si Si O O O O O O O O O O O Hf Hf O Hf Hf O O O O O O O O O O O O O Hf O Hf O Hf O O O Hf O O O O Hf O O O O O Hf O Hf O Hf Hf Hf Hf Hf Hf Hf Hf O O O Hf Hf O O Hf O O O Hf O Hf O La O O La La O La Rb O O La O O O O Rb La", "tags": "101111010100111100110011010010011000100010010101010101110000000101001001112111112221212111222121222222121211122211112212112111112122122222221112111111111111111111", "positions_angstrom": [[1.257, 1.884, 9.708], [8.316, 8.392, 5.196], [3.948, 4.696, 11.882], [1.467, 0.123, 11.634], [2.246, 1.383, 10.905], [8.758, 4.647, 12.239], [6.318, 6.711, 5.017], [4.033, 3.221, 12.561], [1.421, 1.264, 5.271], [6.15, 1.04, 10.036], [6.534, 1.057, 5.696], [5.37, 5.598, 5.709], [4.842, 9.246, 9.963], [4.46, 5.184, 9.361], [9.02, 7.636, 10.563], [10.441, 2.695, 12.066], [9.181, 1.003, 5.337], [1.27, 0.757, 8.568], [6.634, 0.277, 12.633], [7.927, 2.275, 11.407], [0.269, 9.429, 5.472], [5.67, 9.144, 5.504], [8.189, 7.223, 11.885], [3.288, 7.466, 8.782], [2.613, 5.385, 7.312], [6.456, 5.304, 11.351], [7.86, 4.992, 7.873], [8.038, 2.604, 7.054], [4.928, 5.492, 10.897], [3.978, 0.631, 5.472], [2.709, 4.539, 5.928], [9.313, 6.345, 9.653], [3.802, 8.065, 10.185], [3.137, 3.019, 6.225], [5.168, 0.045, 7.769], [8.206, 8.943, 8.096], [1.171, 9.771, 9.221], [0.126, 0.5, 5.854], [1.202, 4.577, 5.335], [2.591, 0.856, 7.641], [2.698, 2.439, 11.994], [9.595, 8.329, 7.517], [6.825, 8.054, 5.778], [4.619, 7.059, 11.128], [2.78, 1.459, 6.14], [3.568, 0.888, 10.074], [8.992, 4.563, 5.534], [7.616, 5.774, 12.438], [10.44, 6.802, 5.543], [5.378, 2.524, 12.08], [10.389, 5.257, 6.016], [1.184, 9.271, 10.755], [3.793, 6.082, 8.152], [10.36, 8.431, 11.117], [9.369, 3.755, 9.781], [6.539, 1.458, 11.601], [3.939, 5.173, 5.04], [8.042, 10.459, 7.53], [7.034, 8.044, 7.407], [0.086, 0.824, 7.467], [4.993, 6.322, 7.109], [9.786, 8.22, 5.902], [7.77, 4.099, 6.524], [8.215, 8.77, 9.695], [9.235, 4.966, 8.743], [4.923, 0.254, 9.38], [6.305, 4.276, 5.865], [5.329, 0.082, 6.146], [9.166, 3.318, 11.364], [7.97, 1.132, 6.419], [10.423, 5.112, 7.651], [2.484, 8.375, 11.058], [6.05, 3.193, 15.584], [3.678, 10.066, 15.611], [6.193, 7.635, 23.505], [4.996, 7.791, 19.994], [7.293, 7.642, 18.704], [4.715, 4.39, 19.889], [4.867, 10.926, 19.974], [5.022, 9.31, 17.962], [8.955, 2.383, 21.742], [2.235, 9.38, 23.131], [4.822, 0.632, 22.032], [3.533, 1.817, 17.305], [10.069, 4.133, 22.032], [5.919, 5.941, 19.039], [6.233, 5.878, 21.549], [0.949, 5.81, 18.431], [10.328, 4.981, 14.911], [7.595, 10.945, 19.33], [8.634, 7.629, 23.557], [3.383, 0.631, 23.556], [3.706, 5.882, 21.744], [6.383, 5.636, 17.119], [0.942, 7.633, 23.503], [2.38, 3.643, 19.4], [6.193, 4.131, 23.507], [0.985, 9.379, 21.546], [3.383, 4.131, 23.559], [2.234, 5.881, 23.131], [8.634, 0.63, 23.555], [7.487, 9.38, 23.132], [2.338, 7.779, 19.88], [2.235, 2.379, 23.131], [3.924, 6.243, 18.059], [0.983, 5.882, 21.545], [2.374, 9.316, 17.784], [3.458, 9.414, 19.476], [7.65, 10.24, 16.342], [3.706, 2.382, 21.743], [8.957, 9.38, 21.742], [8.954, 5.882, 21.741], [9.372, 5.731, 19.076], [0.617, 1.937, 17.429], [1.423, 1.043, 14.797], [8.445, 2.557, 17.671], [8.634, 4.133, 23.559], [6.233, 2.373, 21.549], [3.697, 8.297, 16.489], [0.983, 2.372, 21.547], [1.978, 0.572, 16.54], [10.134, 0.794, 19.934], [7.486, 2.379, 23.133], [6.485, 9.355, 19.438], [9.235, 1.023, 16.606], [2.634, 5.798, 19.533], [0.802, 2.342, 19.363], [7.534, 2.503, 19.408], [4.82, 4.132, 22.035], [3.956, 2.313, 19.199], [3.383, 7.631, 23.557], [6.234, 9.379, 21.549], [2.187, 4.416, 16.134], [10.072, 0.632, 22.03], [7.486, 5.881, 23.133], [3.706, 9.381, 21.742], [0.943, 4.133, 23.501], [4.821, 7.633, 22.032], [6.193, 0.632, 23.505], [0.942, 0.631, 23.503], [5.842, 2.42, 18.474], [0.91, 5.823, 16.331], [9.243, 6.096, 17.11], [10.071, 7.632, 22.03], [7.221, 5.899, 13.993], [7.333, 7.657, 16.246], [2.387, 0.827, 19.523], [5.197, 7.507, 15.49], [5.595, 1.127, 16.237], [10.771, 9.243, 19.03], [10.032, 3.919, 19.868], [1.063, 3.138, 14.106], [4.613, 9.137, 13.124], [9.776, 7.455, 19.945], [7.565, 4.704, 19.384], [4.443, 4.912, 15.771], [10.568, 10.008, 16.811], [9.228, 2.141, 15.04], [3.678, 3.38, 14.095], [2.18, 7.236, 15.758], [9.34, 10.618, 13.054], [8.147, 4.184, 15.629]]}, "run_times": ["melt and quench of 2 cells with the learned potential PET-MAD, 64 runs (162 atoms): 1,971 to 5,144 s each on 4 vCPUs (AMD EPYC, Intel Xeon).", "r²SCAN relaxation, 126 runs (162 atoms): 99 to 1,410 s each on 16 vCPUs (AMD EPYC, Intel Xeon).", "HSE06 single point, 4 runs (162 atoms): 381 to 1,614 s each on 16 vCPUs (AMD EPYC, Intel Xeon)."]}